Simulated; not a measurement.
{"formula": "Y6SeO12", "space_group": "R-3", "property": "point defect", "of": {"defect": "S on O's site", "site": ["O", "18f", 0.0436, 0.1772, 0.8925]}, "method": {"name": "HSE06 supercell at one k-point, with the atoms held where r²SCAN left them after a search in PBEsol, and corrected for its size", "program": "VASP 6.6.1, with our DFT code for the band gap and the permittivities, and pydefect 0.10.1 for the correction"}, "notes": ["An electron that might trap itself beside it wasn't sought. Only the nearest neighbours are listed, so longer bonds may be left out.", "The remaining notes are on the crystal's structure and ground state.", "The gap in r²SCAN is typically 20 to 30% too narrow, by our tests."], "caution": "Some of these results are doubtful; see the notes after them.", "values": {"host_band_gap_eV": 3.92, "stable_charges": null, "transition_levels": [{"charges": "+3/+2", "above_valence_band_eV": 0.3, "below_conduction_band_eV": 3.62}, {"charges": "+2/0", "above_valence_band_eV": 1.58, "below_conduction_band_eV": 2.34}, {"charges": "0/-2", "above_valence_band_eV": null, "below_conduction_band_eV": null}]}, "structure": {"cell": {"a": 9.664, "c": 9.29}, "sites": [["Y", "18f", 0.045, 0.2554, 0.6456], ["Se", "3a", 0, 0, 0], ["O", "18f", 0.0337, 0.2266, 0.4033], ["O", "18f", 0.0436, 0.1772, 0.8925]], "relaxed_in": "r²SCAN", "starting_structure": "a guess, made by putting other elements into another crystal's structure, and relaxing or resizing it with learned potentials"}, "ground_state": {"method": "r²SCAN", "program": "our DFT code", "energy_above_hull_meV_per_atom": 8, "magnetic_order": "none"}, "notes_on_the_results": {"notes": ["Charges from +4 to −2 were calculated, in a supercell of 76 atoms whose images lie 9.7 Å apart. There, at one mean-value k-point, away from Γ, VASP relaxed 24 defect structures with PBEsol, and then, with r²SCAN, the best at each charge that the defect held. A relaxation stops, often at its first step in the second functional, once it is predicted to gain under 4 meV more in the first or 8 meV in the second, and that gain is counted. One that runs out of steps may have up to 50 meV left. The size correction (after Kumagai and Oba) uses a static permittivity of 14.3 to 15.6 by axis. Of two sites it is on the one that is lowest at a charge of 0, by 2.08 eV in PBEsol. Its other charges were started only there, and on another site its levels may differ.", "VASP then ran HSE06 on seven of the defect's structures and on the perfect cell, with the atoms held. Those are the states that were stable in r²SCAN or might become so, and the hybrid hasn't tested any other charge. The valence-band top is the perfect cell's highest level, moved by r²SCAN's step from its k-point to the true top, and the gap of 3.9 eV is HSE06's by our DFT code.", "The study in r²SCAN has these doubts. At a charge of −2, but for the move of the conduction-band bottom to HSE06's, electrons are bound hardly more deeply than in the perfect crystal, if at all, and may lie on the host. So that charge isn't counted. Whether a charge more negative than 0 is stable isn't known, since that turns on an energy that this method can't give. The hybrid ran only on its structures, so a level beside a charge of −2 isn't settled here either.", "As the Fermi level rises through the gap, the defect's charge seems to go from +3 to +2, then 0, then −2. (+3/+2) lies 0.30 eV above the valence-band top and 3.62 eV below the conduction-band bottom. (+2/0) lies 1.58 eV above the valence-band top and 2.34 eV below the conduction-band bottom. It takes more than one electron at once (negative U), and there the charge +1 lies 0.85 eV higher. (0/−2) isn't settled, and came out 2.84 eV above the valence-band top and 1.08 eV below the conduction-band bottom. It takes more than one electron at once (negative U), and there the charge −1 lies 0.46 eV higher.", "Counting from the valence-band top, the study from r²SCAN's energies, in the same gap, has (+3/+2) at 0.48 eV; (+2/0) at 1.51 eV; (0/−2) at 2.79 eV. Not all of that study's levels are settled.", "At a charge of 0, it has 1 Se at 2.19 Å and 3 Y at 2.58 to 2.76 Å, where O had 1 Se at 1.84 Å and 3 Y at 2.41 to 2.61 Å. At a charge of −2, it has 1 Se at 2.26 Å and 3 Y at 2.55 to 2.74 Å, where O had 1 Se at 1.84 Å and 3 Y at 2.41 to 2.61 Å, and lies 0.3 Å off the site. At a charge of +2, it has 1 O at 1.64 Å and 2 Y at 2.60 to 2.76 Å, where O had 1 Se at 1.84 Å and 3 Y at 2.41 to 2.61 Å (of which 1 Y is now 3.08 Å away and 1 Se is now 2.28 Å away), and lies 0.5 Å off the site, and one O atom has moved 1.2 Å towards the defect's site. At a charge of +3, with one unpaired electron and 82% of the atoms' spin on one S and two O, it has 1 O at 1.57 Å, where O had 1 Se at 1.84 Å and 3 Y at 2.41 to 2.61 Å (of which 3 Y are now 2.68 to 3.16 Å away and 1 Se is now 2.26 Å away), and lies 0.5 Å off the site, and one O atom has moved 1.3 Å towards the defect's site.", "At a charge of +3, HSE06 leaves a force of 1.0 eV/Å, net of any in the perfect cell, on an atom, so that state might gain up to some tenths of an eV by relaxing.", "That near the valence-band top, and at so high a charge, (+3/+2) may not lie in the gap at all, given the error of the correction for the cell's size.", "In the study in r²SCAN, the last hole at a charge of +3 is bound hardly more deeply, if at all, than one that traps itself in the perfect crystal, which gains 0.72 eV with its self-interaction avoided. So it may belong or pass to the host, and that charge may not be stable. HSE06 often makes so wide a gap too narrow, by a few tenths of an eV or, in the widest, by over 2 eV, so levels may lie further from one edge or both than is given, and one just inside the true gap may be missed."], "on_the_method": {"known_error": "This sort of defect wasn't checked systematically, but donors' levels deeper than 0.1 eV were 0.3 eV from measured ones on average, and anion vacancies' 0.5 eV."}}, "run_times": {"this_property": ["Our DFT code, r²SCAN single point (19 atoms, 54 k-points): 7 s on 4 vCPUs (Intel Xeon).", "Our DFT code, HSE06 single point with band energies (19 atoms, 54 k-points, bands at 1 k-point): 68 s on 16 vCPUs (Intel Xeon).", "Our DFT code, r²SCAN single point with band energies (19 atoms, 100 k-points, bands at 4 k-points): 12 s on 4 vCPUs (Intel Xeon).", "Our DFT code, r²SCAN DFPT Γ-point phonons, permittivity and Born charges with their ground state (19 atoms, 81 k-points, further k-points of its own for the field's response): 54 s on 16 vCPUs (AMD EPYC).", "pydefect, finite-size charge corrections, 38 runs: 2 to 10 s each on 4 vCPUs, summing to 2.5 min.", "Its runs, timed or not, include those on the perfect crystal, and the semilocal search for the defect's structures."]}}